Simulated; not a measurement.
{"formula": "ZnIrTeO6", "space_group": "P-31c", "property": "Bader charges", "method": {"name": "r²SCAN, with Bader's analysis of the density", "program": "our DFT code", "known_error": "In our tests on over 100 crystals, our DFT code's and VASP's mean charges of an element differed by 0.01 e in the median, and by about 0.3 e at most, in perchlorates, where our DFT code's match a calculation with all the electrons."}, "notes": ["Sites are numbered by element in the order of the structure's list, and are given only where an element's atoms differ by 0.05 e or more.", "A range is over the atoms of one site, which the magnetic order or its distortion makes unlike.", "A Bader charge is not an oxidation state: in a salt it's usually smaller, and in an alloy it also counts how the atoms share the space.", "Our own script averages the atoms' charges, and gives any maximum of the density on a bond between two like atoms of a non-metal or metalloid to those atoms.", "The values leave out spin–orbit coupling.", "The remaining notes are on the crystal's structure and ground state.", "The magnetic orders were compared without spin–orbit coupling, which is strong on Ir, and can change which is lowest.", "r²SCAN can choose the wrong magnetic order, or give one to a crystal that really has none."], "caution": "The crystal's structure or ground state is in some doubt; see the notes after the results.", "values": {"mean_charges_e": {"Zn": 1.46, "Ir": 1.82, "Te": 3.28, "O": -1.09}, "charges_of_unlike_sites_e": {"O": {"from": -1.12, "to": -1.05}}, "mean_basin_volumes_Å3": {"Zn": 9.3, "Ir": 12.1, "Te": 9.1, "O": 11.9}}, "structure": {"cell": {"a": 5.161, "c": 8.815}, "sites": [["Zn", "2b", 0, 0, 0], ["Ir", "2c", "1/3", "2/3", 0.25], ["Te", "2d", "2/3", "1/3", 0.25], ["O", "12i", 0.0055, 0.3515, 0.6323]], "relaxed_in": "r²SCAN", "starting_structure": "a calculated one from the Alexandria database"}, "ground_state": {"method": "r²SCAN", "program": "our DFT code", "energy_above_hull_meV_per_atom": 80, "magnetic_order": "antiferromagnetic", "kind_of_order_is_decided_in_this_method": false}, "notes_on_the_results": {"notes": ["The remaining notes are on the crystal's structure and ground state.", "The magnetic order is undecided, since the lowest states are too close to rank with confidence.", "The gap depends on the order: in r²SCAN and on the same k-points, another state, with a net moment of 1.0 μB per formula unit, has a gap that is 0.10 eV narrower.", "A distortion to a lower symmetry strains the crystal by up to 0.5% and shifts atoms by up to 0.04 Å, which is averaged out in the structure that is given.", "The ground state's band edges weren't searched for again with spin–orbit coupling, so its gap with that may be too wide.", "Without a U, the gap in r²SCAN of a compound with moments on an open d shell can be several times too narrow."]}, "run_times": {"this_property": ["Our DFT code, r²SCAN single point with Bader charges (72 atoms, 192 k-points, spin-polarised): 87 min on 16 vCPUs (AMD EPYC)."]}}